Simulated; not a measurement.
{"fragment": "Ir(Me-amd)(CO)2", "formula": "IrC6H9N2O2", "covered_by": "CH3*, 10 in the cell, or 6.2 a nm²", "abbreviations": {"Me-amd": "N,N'-dimethylacetamidinate, C4H9N2"}, "face": "Ir(111)", "about": "Part of a network of reactions for the thermal atomic layer deposition of Ir on itself. The slab was cut from the crystal at rev-vdW-DF2's lattice (a = 3.859 Å), and is 11.1 Å thick, with its lowest 67% of atoms held. In rev-vdW-DF2's tests of this slab with Cl, CO and an adatom, a finer k-mesh than the energies' moved an energy of adsorption by up to 0.02 eV (1.0%), a wider cell (where the site was the same) by 0.05 eV (2.3%), and more held layers by 0.06 eV (2.9%), where the percentages are of those energies' mean size.", "method": "Plane-wave PAW DFT in our DFT code. rev-vdW-DF2 made the structures and vibrations, from starts that learned potentials proposed, and r²SCAN+rVV10, optB88-vdW and RPBE are single points on those structures. optB88-vdW is close kin to rev-vdW-DF2, so their agreement shows little. RPBE has no dispersion, so it binds large fragments too weakly, to the slab and to each other. A star marks what is adsorbed. Energies are electronic, with no zero-point energy unless they say so. PET-MAD ran with D3 dispersion. The slab is Ir150, with its lowest 100 atoms held, in a cell of 1.61 nm² by 30 Å, with a dipole correction. Its k-mesh is 2×2 shifted for structures and 3×3 shifted for energies, which are extrapolated from a Gaussian smearing of 0.2 eV. Each energy had a search for lower electronic states. rev-vdW-DF2's also tested for a magnet, and the other methods have spin only where it found one. In a bond or a structure the slab's atoms are marked (s) and the layer's (l), and z is from the slab's highest atom under the layer alone. Atoms count as bonded within 1.22 times the sum of their covalent radii plus 0.1 Å, and hollows of different stacking aren't told apart. Wavenumbers are with the slab held still, so by the reduced mass the stretch of a bond to one of its atoms is too low, by up to about half where that atom is much the lighter. The layer is held still too, so the stretch of a heavy atom's bond to one of its light atoms can be several times too low. The layer's copies are spectators, and whatever the equation names is added to them. Every structure has that same count, which stay whole on the slab but are arranged anew, and its energy is taken against the layer alone, as its own search arranged it, which needn't be the lowest way. What is added can squeeze the spectators into the rest of a small cell, which can cost more than on a wide face at this coverage. Only a metal atom that is added, bare or in a complex, may bond to spectators, and not if one of its ligands is their like. Any other bond to one counts as another species, and so as another step. Whether such a layer would form, or last at a process's temperature, isn't tested here.", "the_layer_alone_in_rev-vdW-DF2": {"copies_by_their_bonds": {"C to 1 Ir": 10}}, "known_errors": ["Against 9 binding energies of H, O and small molecules on Ru, Rh and Ir, derived from measurements, the mean absolute error was 0.33 eV (29% of the mean size) in rev-vdW-DF2, 0.49 (43%) in r²SCAN+rVV10, 0.33 (29%) in optB88-vdW and 0.29 (25%) in RPBE. In rev-vdW-DF2, all of them were too strong. RPBE's error is mostly that of NH₃ and two alkanes, which it binds too weakly or not at all. In rev-vdW-DF2, 7 differences between them of over 0.2 eV (0.61 on average) were 25% off, and 100% had the right sign. So rev-vdW-DF2 missed our pass mark (0.2 eV and 25%, with differences under 50% off and 85% right in sign). Trends between faces are barely tested. No measured case had a halogen, a precursor or a large ligand, or was on Mo or a compound.", "In all 26 whole reactions that were checked against tabulated enthalpies (of metal halides, carbonyls and RuO₄), all four methods put the way from the gaseous precursor to the film too far uphill, by a mean 1.6 to 1.9 eV a molecule (47% to 57% of the mean size). Their spread doesn't show this error, and how it's shared among the steps is unknown.", "That check is of clean faces. Among spectators only two values were checked, water's binding among O on Ru and CO's barrier to burning among O on Rh (with 0.44 of a layer, against the measured 0.5), and the mean absolute error was 0.18 eV (20% of the mean size) in rev-vdW-DF2, 0.33 (37%) in r²SCAN+rVV10, 0.18 (21%) in optB88-vdW and 0.27 (30%) in RPBE. These are too few for a pass.", "A lower arrangement may exist. A fragment that is no step's reactant has seldom had such a start.", "Of 161 random states and tops on covered faces, a search twice as long from another seed found one lower by over 0.1 eV for 29 (18%), by 1.12 eV at most, and only a higher one for 25. It found one for 1 of the 2 that had none.", "In 14 random cases with no spin in the narrower cells, VASP's r²SCAN+rVV10 gave the saddles' heights over their two ends within 0.008 eV of this program's on average (1.0% of their mean size), and 0.04 eV at worst."], "search": "The learned potential PET-MAD relaxed 56 starts, and then 32 changes to the lowest. The starts brought the free molecule down onto the layer or into a hole in it, or took its poses from the clean face, so a lower form may lie behind a barrier. Another learned potential relaxed the lowest again. DFT relaxed 6 of the proposed structures. The given state is from one that was taken from the path of a step.", "reaction": "Ir(Me-amd)(CO)2(g) → Ir(Me-amd)(CO)2*", "its_energy_eV": {"covered": {"rev-vdW-DF2": -1.79, "r²SCAN+rVV10": -2.4, "optB88-vdW": -1.8, "RPBE": 1.17, "range": "3.57 eV, 199% of their mean size (0.61 eV without RPBE)", "signs": "differ, but only by RPBE's"}, "clean": {"rev-vdW-DF2": -3.39, "r²SCAN+rVV10": -3.96, "optB88-vdW": -3.36, "RPBE": -1.46}}, "rise_from_the_clean_face_eV": {"rev-vdW-DF2": 1.6, "r²SCAN+rVV10": 1.56, "optB88-vdW": 1.56, "RPBE": 2.63, "range": "1.07 eV, 58% of their mean size (0.04 eV without RPBE)", "signs": "agree"}, "entrance": {"about": "A rough estimate of what it costs to get through the layer. PET-MAD pressed the molecule through the layer onto the slab and lifted it off in several ways, and DFT relaxed only the highest point of the lowest one or two, with the height of its centre held and springs that keep its bonds from stretching far, which can raise it. A point whose layer then moved by over 0.8 Å is passed over, so the easiest way in may be lower. It lay 2.7 Å from the slab. That is no saddle, it includes any rearranging of the layer, and the factor has no entropy. The layer moved by up to 0.3 Å in that relaxation, so a point further in may lie higher.", "above_the_free_molecule_eV": {"rev-vdW-DF2": 0.4, "r²SCAN+rVV10": -0.15, "optB88-vdW": 0.42, "RPBE": 3.01, "range": "3.16 eV, 318% of their mean size (0.57 eV without RPBE)", "signs": "differ"}, "°C": [200, 300, 400], "log10_Boltzmann_factor": {"rev-vdW-DF2": [-4.3, -3.5, -3.0], "r²SCAN+rVV10": [0.0, 0.0, 0.0], "optB88-vdW": [-4.5, -3.7, -3.2], "RPBE": [-32.0, -26.4, -22.5], "range": [32.0, 26.4, 22.5], "range_without_RPBE": [4.5, 3.7, 3.2]}}, "in_rev-vdW-DF2": {"bonded": "Ir to 3 Ir; C to 1 Ir", "bonded_on_the_clean_face": "Ir to 3 Ir; C to 1 Ir (×2)", "bonds_to_the_slab_Å": {"Ir1–Ir(s)": [2.6, 2.73, 2.79], "C17–Ir(s)": [1.95]}, "own_bonds_Å": {"Ir1–N6": 2.18, "C2–N6": 1.45, "N6–C7": 1.32, "C7–C8": 1.49, "Ir1–N12": 2.1, "C7–N12": 1.35, "N12–C13": 1.45, "Ir1–C17": 2.08, "C17–O18": 1.19, "Ir1–C19": 1.86, "C19–O20": 1.16}, "bader_charge_e": 0.02, "bader_charges_e": {"Ir1": 0.7, "C2": 0.36, "N6": -1.11, "C7": 1.03, "C8": 0.02, "N12": -1.05, "C13": 0.35, "C17": 0.79, "O18": -1.12, "C19": 0.95, "O20": -1.12}, "work_function_eV": {"the_layer_alone": 4.96, "with_it": 4.31}, "wavenumbers_cm-1": "62 65 75 83 90 104 111 121 131 140 149 179 196 213 234 259 271 299 327 361 415 442 455 486 490 549 562 571 589 791 934 1008 1042 1074 1091 1121 1135 1185 1347 1373 1388 1406 1417 1421 1428 1438 1448 1473 1567 1755 1956 2885 2909 2945 2949 2957 2988 3012 3045 3049", "to_the_nearest_spectators_Å": ["O18–H(l) 2.25", "H16–H(l) 2.31", "H5–H(l) 2.37"], "structure_Å": "Ir1 0.00 0.00 2.13; C2 -1.34 1.90 4.65; H3 -1.28 1.47 5.67; H4 -1.29 3.00 4.73; H5 -2.31 1.63 4.23; N6 -0.29 1.38 3.80; C7 1.00 1.44 4.08; C8 1.61 2.12 5.26; H9 2.63 2.45 5.03; H10 1.01 2.99 5.55; H11 1.65 1.43 6.12; N12 1.69 0.77 3.13; C13 2.89 0.03 3.47; H14 3.56 0.64 4.10; H15 2.65 -0.90 4.02; H16 3.42 -0.23 2.54; C17 -2.06 -0.24 1.95; O18 -2.90 -0.12 2.78; C19 -0.01 -1.54 3.17; O20 -0.12 -2.52 3.78; Ir(s) -1.67 -0.68 0.09; Ir(s) 1.11 -0.71 -0.10; Ir(s) -0.25 1.69 -0.06; H(l) -4.67 1.22 2.43; H(l) 5.59 -1.02 2.50; H(l) -2.55 3.02 2.33"}, "run_times": ["a search for a fragment's layers with the learned potential PET-MAD (250 atoms): 11,348 s on 16 vCPUs (AMD EPYC).", "anneals by molecular dynamics, and relaxations with a learned potential, and not DFT (190 atoms): 142 s on one shared H100.", "relaxations with a learned potential, and not DFT, 2 runs (190 to 210 atoms): 3 s each on one shared H100.", "rev-vdW-DF2 relaxation of a slab in our DFT code, 10 runs (190 to 210 atoms): 348 to 1,574 s each on 16 vCPUs (AMD EPYC, Intel Xeon).", "a run of our DFT code that needed more memory, 2 runs (190 atoms): 370 to 576 s each on 16 vCPUs (AMD EPYC).", "rev-vdW-DF2 single point on a slab in our DFT code, with a search for lower electronic states, 4 runs (190 to 210 atoms): 736 to 1,709 s each on 32 vCPUs (AMD EPYC, Intel Xeon).", "a search for a fragment's poses with the learned potential PET-MAD (170 atoms): 3,272 s on 16 vCPUs (AMD EPYC).", "a search for a fragment's poses among spectators with the learned potential PET-MAD (210 atoms): 3,061 s on 16 vCPUs (AMD EPYC).", "r²SCAN+rVV10 single point on a slab in our DFT code, with a search for lower electronic states (190 atoms): 597 s on 16 vCPUs (AMD EPYC).", "optB88-vdW single point on a slab in our DFT code, with a search for lower electronic states (190 atoms): 308 s on 16 vCPUs (Intel Xeon).", "RPBE single point on a slab in our DFT code, with a search for lower electronic states (190 atoms): 218 s on 16 vCPUs (AMD EPYC).", "rev-vdW-DF2 single point on a slab in our DFT code, with a search for lower electronic states (190 atoms): 106 s on 16 vCPUs (Intel Xeon).", "rev-vdW-DF2 force constants of an adsorbate by finite differences in our DFT code, 4 runs (210 atoms): 2,457 to 3,770 s each on 16 vCPUs (Intel Xeon).", "r²SCAN+rVV10 single point on a slab in our DFT code, with a search for lower electronic states, 2 runs (210 atoms): 391 to 394 s each on 32 vCPUs (AMD EPYC).", "optB88-vdW single point on a slab in our DFT code, with a search for lower electronic states, 2 runs (210 atoms): 150 to 213 s each on 32 vCPUs (AMD EPYC).", "RPBE single point on a slab in our DFT code, with a search for lower electronic states, 2 runs (210 atoms): 107 to 131 s each on 32 vCPUs (AMD EPYC).", "rev-vdW-DF2 relaxation with a molecule's height held in our DFT code, with the learned potential PET-MAD choosing the steps, 2 runs (210 atoms): 668 to 2,375 s each on 16 vCPUs (AMD EPYC, Intel Xeon)."]}